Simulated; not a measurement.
{"property": "capture of carriers at a defect's level", "host": "4H-SiC", "formula": "SiC", "space_group": "P6_3mc", "defect": "Ge on a site of Si next to an interstitial H", "symbol": "Ge_Si–H_i", "level": "(+1/0)", "lies_on": "the quasi-cubic site of Si", "series": ["Capture at the levels of Ge_Si–H_i in 4H-SiC", "Capture at the (+1/0) level of Ge_Si in 4H-SiC, alone and with a neighbouring defect", "Capture at the (+1/0) level of H_i in 4H-SiC, alone and with a neighbouring defect"], "method": "Every value is calculated by DFT, and not measured, in our plane-wave PAW DFT code. Each is under its method's name: the screened hybrid HSE06; DD-r²SCAN, which is r²SCAN with a share of 1/ε∞ = 0.151 of unscreened exact exchange; the middle-range hybrid HISS; or plain r²SCAN, whose gap is too narrow. The cell has 160 sites, on r²SCAN's lattice, with a shifted 2×2×2 k-mesh and smooth cutoffs centred on 480 eV (HSE06 and HISS) and 510 eV (DD-r²SCAN and r²SCAN). Each charge's start came from a search of many sites, shapes and spins in r²SCAN and HSE06, on an earlier build. HSE06 relaxed those starts. To find two states that a downhill path joins, one charge's structure is then given the other charge and relaxed. Each method relaxed both states at those spins, and followed each along the line through the minima, with closed shells kept unpolarised. Lower electronic states were searched for at both minima's structures, and not at the other points. The points take a looser SCF tolerance than the default, which moved a test's energy by under 0.2 meV. Where the carrier leaves its orbital on the defect, the difference of the two curves is extended as a straight line. Levels have Kumagai and Oba's correction (Phys. Rev. B 89, 195205), and count from that method's own band edges. The ions beyond the cell are added, as a second vibration that a point charge displaces, to the relaxation energies, Huang–Rhys factors, light, barriers and cross-sections. Cross-sections follow Alkauskas, Yan and Van de Walle (Phys. Rev. B 90, 075202), on each method's anharmonic curves. All take HSE06's electron–phonon coupling with the bands within 26 meV of the edge, uncorrected for the cell's charge, and a point charge's Sommerfeld factor at HSE06's harmonic mean mass. That analysis is by our own code. There is no spin–orbit coupling, dispersion term, vibrational entropy or narrowing of the gap by vibrations.", "lab_check": {"result": "This kind missed most of the marks that were set before it was compared with measurements. Only its levels passed. The figures are HSE06's, mostly for Si, Ge and GaN, and no gate oxide or silicon nitride was checked.", "levels": "Passed in HSE06 and DD-r²SCAN, and missed in the other two. 55 of 57 were found, and missed by 0.13 eV on average (10% of the gap), and by up to 0.67. DD-r²SCAN's missed by 0.13, HISS's by 0.18 and r²SCAN's by 0.28. Differences within a host missed by 0.14 eV, which is 90% of their mean size, though those over 0.2 eV had the right sign in 93% of pairs. The only three in oxides (Ga₂O₃ and ZnO) were all about 0.4 eV too shallow (34 to 71% of their depth). HSE06's gaps of GaN and AlN are 8% too narrow, and the other hybrids' 5 to 16% too wide. Oxides' gaps may be further off.", "relaxation_energies": "Missed. 20 were too large by 0.17 eV on average (53% of the measured mean), as an offset and not a factor, and the other hybrids' were larger still. In GaN about 0.07 eV of that comes from how the measured ones are defined. Changes within a host were good to 28%, and those over 0.1 eV had the right sign in 96% of pairs. Ten phonon energies were 37% too low, largely as they leave out the ions beyond the cell.", "light": "Missed. All 16 energies were too low, by 0.45 eV on average (17%; DD-r²SCAN's missed by 12% and HISS's by 11%) and by up to 1.3 in ZnO, though changes over 0.2 eV within a host all had the right sign. Ten widths in GaN were within 11% on average, but their order was unreliable.", "cross_sections": "Missed badly. 30 of 44 got a value. The 16 that release under three times their relaxation energy were off by a median factor of 10, and by up to 10⁵. The other 14 were off by a median factor of about 6,000, and by up to 10¹⁰ or more, nearly all too low, as were all 7 at attractive centres.", "barriers": "Missed. The cross-sections' own had a value for only 11, which missed by 0.02 eV on average, or as much as their size. Of the 16 classical barriers on the curves, 8 were under 0.1 eV, and the rest were 0.12 to 2.3 eV. So a high barrier or a small cross-section here doesn't show that the real capture is slow."}, "known_error": "A random sample, of 69 levels of 25 defects, was repeated in HSE06 in a cell about twice as large, at one k-point. In gaps over 2 eV the levels moved by 0.3% of the gap on average, the relaxation energies by 1.5% of their mean and the barriers by 5% of theirs. In narrower gaps those were 1.3%, 7% and 27%, the last mostly in a few cases. Cross-sections typically moved under twofold, but at worst by over 10⁵ (in Ge). By the later, fuller set of those repeats, about one in nine distances between the minima, and one in seven Huang–Rhys factors, moved by 10% or more. Searching 26 crossings in all coordinates changed their barriers by about 20% of their mean, and lowered 5 by over 0.1 eV. In a small cell, VASP's HSE06 repeated 172 sums of the two relaxation energies to 0.3% of their mean in the wider gaps, and to 0.5% in the narrower. In one more it ended in another electronic state, and was 55% higher. A barrier that rests on an extended curve is rough. Searching 61 defects again, with three times the random moves, found a lower state at 7 of their 183 stable charges (4%).", "definitions": "Q is the mass-weighted distance along the straight line from the higher charge's minimum (x = 0) to the lower's (x = 1). A charge's relaxation energy is its energy at the other's structure above its own minimum. Its phonon energy is from the cell's curvature along Q about that minimum, and its Huang–Rhys factor counts the phonons in its relaxation. A barrier on the curves is the least classical energy at which the two states meet, with the carrier at its band's edge. Tunnelling or a crossing off the line can make a real activation energy far lower, and a repulsive centre's field adds to it. Marcus's is (released − λ)²/4λ, for the mean relaxation energy λ, where the two are within twofold. A capture is inverted if it releases more than the final charge's relaxation energy. Light's energies are vertical ones, between the level and that band's edge. They're given where they lie in the gap and both charges keep the carrier on the defect, and don't show that it glows. A width is at half height, for a Gaussian. It takes one vibration along the line for all those in the cell, and so is narrower than they would give wherever soft and stiff ones both take part. A cross-section is for direct capture by many phonons alone, into one final structure, and is the coefficient over √(3kT/m), with the density-of-states mass. It leaves out capture through excited or hydrogen-like states, other vibrations, Auger capture and light, so a real one can be far larger. The carrier is taken to be in its band, though many oxides trap holes by themselves. A host's atom between the sites, with an empty site beside it, has sometimes just swung aside by about 1 Å, with its bonds whole. A small v is a vacancy.", "notes_with_values_in_HSE06_unless_they_name_another_method": ["Some of these results are doubtful; see the notes after them."], "band_gap_eV": {"HSE06": 3.14, "DD-r²SCAN": 3.5, "HISS": 3.68, "r²SCAN": 2.61}, "level_above_valence_band_eV": {"HSE06": 2.36, "DD-r²SCAN": 2.46, "HISS": 2.75, "r²SCAN": 1.89}, "distance_between_the_minima_u½Å": {"HSE06": 1.67, "DD-r²SCAN": 1.72, "HISS": 1.71, "r²SCAN": 1.75}, "longest_move_of_an_atom_Å": {"HSE06": 1.16, "DD-r²SCAN": 1.23, "HISS": 1.22, "r²SCAN": 1.26}, "part_of_each_relaxation_energy_from_ions_beyond_the_cell_eV": 0.09, "states": [{"charge": 1, "net_spin_μB": 0, "structure_in_HSE06": "One H lies between the sites, with 1 C at 1.11 Å. One Ge lies on a 4-fold site of Si, with 4 C at 1.94 to 1.97 Å and 1 H at 2.53 Å. Those two atoms are 2.53 Å apart.", "relaxation_energy_eV": {"HSE06": 2.61, "DD-r²SCAN": 2.69, "HISS": 2.99, "r²SCAN": 2.36}, "phonon_energy_meV": {"HSE06": 149, "DD-r²SCAN": 142, "HISS": 139, "r²SCAN": 141}, "Huang_Rhys_factor": {"HSE06": 18.0, "DD-r²SCAN": 19.0, "HISS": 22.0, "r²SCAN": 17.0}}, {"charge": 0, "net_spin_μB": 1, "structure_in_HSE06": "One H lies between the sites, with 3 Si at 1.93 to 1.95 Å and 6 C at 2.10 to 2.31 Å. One Ge lies on a 4-fold site of Si, with 4 C at 1.95 to 1.96 Å and 1 H at 2.50 Å. Those two atoms are 2.50 Å apart.", "relaxation_is_a_rough_one_from_an_extended_curve_in": "HSE06, DD-r²SCAN, HISS and r²SCAN", "relaxation_energy_eV": {"HSE06": 1.41, "DD-r²SCAN": 1.63, "HISS": 1.66, "r²SCAN": 1.73}, "phonon_energy_meV": {"HSE06": 73, "DD-r²SCAN": 71, "HISS": 76, "r²SCAN": 70}, "Huang_Rhys_factor": {"HSE06": 19.0, "DD-r²SCAN": 22.0, "HISS": 21.0, "r²SCAN": 24.0}}], "electron_capture": {"reaction": "Ge_Si–H_i(+1) + e⁻ → Ge_Si–H_i(0)", "centre": "attractive", "energy_released_eV": {"HSE06": 0.79, "DD-r²SCAN": 1.04, "HISS": 0.93, "r²SCAN": 0.71}, "barrier_rests_on_an_extended_curve_in": "HSE06, DD-r²SCAN, HISS and r²SCAN", "Marcus's_barrier_eV": {"HSE06": 0.19, "DD-r²SCAN": 0.14, "HISS": 0.21, "r²SCAN": 0.22}, "doubts_on_the_cross_section": "An attractive centre often captures much faster through its hydrogen-like states.", "direct_multiphonon_cross_section_at_300_K_cm²": {"HSE06": 7.3e-16, "DD-r²SCAN": 4.1e-15, "HISS": 3.1e-16, "r²SCAN": 5.4e-17}, "its_range_among_the_hybrids_in_decades": 1.1, "in_HSE06": {"coupling_eV_per_u½Å": 0.047, "coupling_taken_at": "Ge_Si–H_i(0)", "Sommerfeld_factor_at_300_K": 9.5, "coefficient_at_300_K_cm³_per_s": 1.4e-08, "cross_section_cm²": {"150 K": 1.3e-15, "450 K": 7.9e-16}, "its_activation_energy_near_300_K_eV": -0.01}}, "hole_capture": {"reaction": "Ge_Si–H_i(0) + h⁺ → Ge_Si–H_i(+1)", "centre": "neutral", "energy_released_eV": {"HSE06": 2.36, "DD-r²SCAN": 2.46, "HISS": 2.75, "r²SCAN": 1.89}, "barrier_on_the_curves_eV": {"HSE06": 0.03, "DD-r²SCAN": 0.03, "HISS": 0.03}, "Marcus's_barrier_eV": {"HSE06": 0.01, "DD-r²SCAN": 0.01, "HISS": 0.02, "r²SCAN": 0.0}, "doubts_on_the_cross_section": "In HSE06, DD-r²SCAN and HISS the curves cross close to the minimum at which the coupling was taken, where a coupling that is linear in the move vanishes, so the cross-section may be off tenfold or more, mostly by being too small.", "direct_multiphonon_cross_section_at_300_K_cm²": {"HSE06": 3.1e-16, "DD-r²SCAN": 3.4e-16, "HISS": 2.4e-16, "r²SCAN": 1e-16}, "its_range_among_the_hybrids_in_decades": 0.2, "in_HSE06": {"coupling_eV_per_u½Å": 0.077, "coupling_taken_at": "Ge_Si–H_i(0)", "Sommerfeld_factor_at_300_K": 1.0, "coefficient_at_300_K_cm³_per_s": 2.8e-09, "cross_section_cm²": {"150 K": 4.2e-16, "450 K": 2.6e-16}, "its_activation_energy_near_300_K_eV": -0.01}}, "agreement_between_methods": {"the_level_lies": {"in the gap's upper half": "HSE06, DD-r²SCAN, HISS and r²SCAN"}, "the_lower_barrier_on_the_curves_is": {"the hole's": "HSE06, DD-r²SCAN, HISS and r²SCAN"}, "the_electron's_capture_is": {"not inverted": "HSE06, DD-r²SCAN, HISS and r²SCAN"}, "the_hole's_capture_is": {"not inverted": "HSE06, DD-r²SCAN, HISS and r²SCAN"}, "range_of_λ_among_the_hybrids_as_percent_of_its_mean": 15}, "atoms_in_HSE06": {"orbital_that_takes_the_carrier": "By Löwdin's projections at x = 0.5 and one k-point, which can make like atoms differ, it has 37% on H1 (mostly s), 10% on C1 (mostly p) and 8% on Si4 (mostly p), and 5% on the half of the atoms that is furthest from the defect.", "bonds_and_near_distances_that_change_most_Å_from_+1_to_0": ["C1–H1 1.111 → 2.096", "C1–Si1 2.007 → 1.891", "Si2–C1 2.006 → 1.891", "C1–Si4 1.962 → 1.885", "Si1–C6 1.832 → 1.877", "C7–Si2 1.832 → 1.877"], "columns": "atom | place at x = 0, in Å from the defect's middle | move to x = 1, in Å | moments at x = 0 and 1, in μB | Bader charges likewise", "nearest_atoms": ["Ge1 | -1.04 -0.60 0.38 | 0.00 0.00 0.00 | 0.00 0.02 | 1.61 1.61", "H1 | 1.04 0.60 -0.38 | -0.54 -0.31 -0.99 | 0.00 0.28 | 0.10 -0.14", "C1 | 2.00 1.16 -0.31 | 0.04 0.03 0.06 | 0.00 0.04 | -2.33 -2.81", "Si1 | 0.44 2.19 0.41 | 0.07 -0.10 -0.04 | 0.00 0.02 | 2.85 2.87", "Si2 | 2.11 -0.71 0.41 | -0.05 0.11 -0.04 | 0.00 0.02 | 2.85 2.87", "C2 | -2.63 -1.52 -0.28 | -0.01 0.00 0.00 | 0.00 0.00 | -2.54 -2.55", "C3 | -1.04 -0.60 2.32 | 0.00 0.00 0.00 | 0.00 0.00 | -2.56 -2.56", "C4 | -1.03 1.25 -0.28 | -0.01 -0.01 0.00 | 0.00 0.04 | -2.55 -2.52", "C5 | 0.57 -1.52 -0.28 | -0.01 -0.01 0.01 | 0.00 0.04 | -2.55 -2.52", "Si3 | 2.06 1.19 -2.24 | -0.03 -0.02 0.08 | 0.00 0.06 | 2.86 2.83", "Si4 | 3.59 2.07 0.39 | 0.00 0.00 -0.02 | 0.00 0.02 | 2.87 2.86", "C6 | 0.50 3.89 -0.27 | 0.00 -0.03 0.01 | 0.00 0.00 | -2.87 -2.86", "C7 | 3.62 -1.51 -0.27 | -0.03 0.02 0.01 | 0.00 0.00 | -2.87 -2.86"]}, "curves_in_HSE06": {"columns": "x | Q in u½Å | the cell's energy in eV above its own minimum, of Ge_Si–H_i(+1) | of Ge_Si–H_i(0). Brackets mark a point that the curve leaves out, as one charge's electrons are changing their state there or before it, and a dash one that wasn't obtained.", "points": ["-0.71 | -1.19 | 1.281 | (2.085)", "-0.45 | -0.76 | 1.180 | (2.008)", "-0.27 | -0.45 | 0.561 | (1.403)", "-0.14 | -0.23 | 0.153 | (1.000)", "0.00 | 0.00 | 0.000 | (0.845)", "0.10 | 0.17 | 0.079 | (0.896)", "0.20 | 0.33 | 0.292 | 0.879", "0.30 | 0.50 | 0.598 | 0.751", "0.40 | 0.67 | 0.951 | 0.591", "0.50 | 0.83 | 1.313 | 0.427", "0.60 | 1.00 | 1.653 | 0.279", "0.70 | 1.17 | 1.951 | 0.158", "0.80 | 1.33 | 2.196 | 0.071", "0.90 | 1.50 | 2.385 | 0.018", "1.00 | 1.67 | 2.522 | 0.000", "1.26 | 2.10 | 2.693 | 0.120", "1.52 | 2.52 | 2.727 | 0.490", "1.77 | 2.95 | (2.652) | 1.112", "2.03 | 3.38 | (2.488) | 1.910"]}, "host_crystal": {"primitive_cell_Å": ["3.0779 0.0000 0.0000", "-1.5390 2.6655 0.0000", "0.0000 0.0000 10.0772"], "supercell_matrix": [[0, 4, 0], [2, -1, -1], [-5, -2, 0]], "nearest_image_Å": 12.3, "means_over_directions_in_r²SCAN": {"optical_permittivity": 6.64, "static_permittivity": 10.0, "mean_longitudinal_optical_phonon_meV": 121}, "masses_of_one_band_and_valley_in_HSE06": {"electron": {"density_of_states": 0.35, "harmonic_mean": 0.34}, "hole": {"density_of_states": 1.6, "harmonic_mean": 0.68}}}, "notes_on_the_results": {"notes_with_values_in_HSE06_unless_they_name_another_method": ["This Ge_Si–H_i(+1) lies 0.05 eV above the lowest that was found at that charge, which lies on the hexagonal site of Si. The level between the two charges' lowest states, which needs a change of site, is at 2.40 eV from the valence band's edge.", "At the other charge's structure Ge_Si–H_i(+1) has a lower electronic state than the one whose values are given: by 0.14 eV in r²SCAN (net spin 1.5 μB).", "Ge_Si–H_i(0) is never the lowest charge (a negative U), by at least 0.59 eV: +1 and -1 are equal at 1.81 eV from the valence band's edge, though their lowest states and its own aren't all on one kind of site.", "In HSE06, DD-r²SCAN, HISS and r²SCAN an atom moves by over 0.6 Å, so one straight vibration describes the change only roughly."]}, "run_times": ["HSE06 relaxation and search for lower electronic states in our DFT code, 3 runs (161 atoms): 277 to 1,300 s each on 32 vCPUs (AMD EPYC, Intel Xeon).", "HSE06 in our DFT code: both charges' relaxations, the points of both curves, and the searches for lower electronic states (161 atoms): 277 s on one H100.", "HSE06 relaxation of the perfect supercell, and band edges in the primitive cell, in our DFT code (160 atoms): 14 s on one H200.", "HSE06 electron–phonon couplings with the band edges in our DFT code (161 atoms): 94 s on one H100.", "DD-r²SCAN in our DFT code: both charges' relaxations, the points of both curves, and the searches for lower electronic states (161 atoms): 375 s on one H100.", "DD-r²SCAN relaxation of the perfect supercell, and band edges in the primitive cell, in our DFT code (160 atoms): 15 s on one H200.", "HISS in our DFT code: both charges' relaxations, the points of both curves, and the searches for lower electronic states (161 atoms): 305 s on one H100.", "HISS relaxation of the perfect supercell, and band edges in the primitive cell, in our DFT code (160 atoms): 38 s on one H200.", "r²SCAN in our DFT code: both charges' relaxations, the points of both curves, and the searches for lower electronic states (161 atoms): 1,904 s on 32 vCPUs (AMD EPYC 9755).", "r²SCAN relaxation of the perfect supercell, and band edges in the primitive cell, in our DFT code (160 atoms): 17 s on 32 vCPUs (AMD EPYC)."]}